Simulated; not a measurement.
{"formula": "CaMgHgF6", "space_group": "P4_2nm", "property": "relaxed structure and formation energy", "method": {"name": "r²SCAN", "program": "dft", "known_error": "On oxides and halides in our tests, it missed measured formation enthalpies by 0.07 eV per atom and volumes by 1% on average. Its competing phases and elements may have used any of our builds. Put on one zero, their energies agreed within 0.13 meV per atom in nine of ten, but about one magnetic run in fifty ended in another state."}, "notes": ["A learned potential took the relaxation's first steps, and DFT finished it. No distortion of lower symmetry was looked for, except any that an order of spins or orbitals brings, so the crystal may be unstable against one.", "The values with spin–orbit coupling rest on a further run, with no atom moved. All the others leave it out.", "The hull is built from a list of measured and predicted phases of these elements, in the same method. Most of those were relaxed by a learned potential and then loosely by DFT, which in a few left the potential's cell as it was.", "A label such as F1 counts that element's sites, in the structure's order.", "The formation energy is relative to fcc Ca, hcp Mg, solid Hg and F₂ molecules.", "Our list of phases has no other structure of this formula, so none was compared.", "The gap of a halide in r²SCAN is typically 25 to 35% too narrow, by our tests.", "With spin–orbit coupling a gap in r²SCAN is usually too narrow, so it needn't be nearer the real one than the gap without."], "values": {"formation_energy_eV_per_atom": -3.17, "energy_above_hull_meV_per_atom": 61, "cohesive_energy_eV_per_atom": 4.23, "band_gap_eV": 3.61, "gap_is_direct": false, "least_direct_gap_eV": 3.94, "density_g_per_cm3": 4.89, "volume_Å3_per_atom": 14.29, "magnetic_order": "none", "formation_energy_with_spin_orbit_eV_per_atom": -3.163, "band_gap_with_spin_orbit_eV": 3.48, "least_direct_gap_with_spin_orbit_eV": 3.81, "dimensions_of_bonding": 3, "is_polar": true, "nearest_neighbours_Å": {"Mg–F": 2.0, "Ca–F": 2.23, "Hg–F": 2.27}, "neighbours": {"Ca": "6 F (2 at 2.23, 2 at 2.26 and 2 at 2.28 Å) [CaF₆ octahedron, angles 69 to 102°]", "Mg": "6 F (4 at 2.00 and 2 at 2.01 Å) [MgF₆ octahedron, angles 80 to 99°]", "Hg": "6 F (2 at 2.27 and 4 at 2.33 Å) [HgF₆ octahedron, angles 69 to 103°]", "F1": "1 Mg at 2.01 Å, 1 Hg at 2.27 Å and 1 Ca at 2.28 Å", "F2": "1 Mg at 2.00 Å, 1 Ca at 2.23 Å and 1 Hg at 2.33 Å", "F3": "1 Mg at 2.00 Å, 1 Ca at 2.26 Å and 1 Hg at 2.33 Å"}, "shortest_distances_of_other_pairs_Å": {"Ca–Hg": 3.38, "Mg–Hg": 3.41, "Ca–Mg": 3.42}, "lowest_mixture_of_other_formulas": [{"formula": "CaHg4F10", "space_group": "I4/m", "share_of_atoms": 0.417, "formation_energy_eV_per_atom": -2.14, "structure_is_by_analogy": true}, {"formula": "MgF2", "space_group": "P4_2/mnm", "share_of_atoms": 0.333, "formation_energy_eV_per_atom": -3.835, "structure_is_from": "the Materials Project"}, {"formula": "CaF2", "space_group": "Fm-3m", "share_of_atoms": 0.25, "formation_energy_eV_per_atom": -4.245, "structure_is_from": "the Materials Project"}], "energy_above_that_mixture_meV_per_atom": 61}, "structure": {"cell": {"a": 5.02, "c": 10.211}, "sites": [["Ca", "2a", 0, 0, 0], ["Mg", "2a", 0, 0, 0.3353], ["Hg", "2a", 0, 0, 0.6692], ["F", "4c", 0.1816, 0.1816, 0.1839], ["F", "4c", 0.1869, 0.1869, 0.4815], ["F", "4c", 0.2187, 0.2187, 0.8392]], "relaxed_in": "r²SCAN", "before_relaxation": {"source": "a calculated one from the Alexandria database", "space_group": "P4_2nm", "cell": {"a": 5.096, "c": 10.355}, "sites": [["Ca", "2a", 0, 0, 0], ["Mg", "2a", 0, 0, 0.3362], ["Hg", "2a", 0, 0, 0.6697], ["F", "4c", 0.1807, 0.1807, 0.1836], ["F", "4c", 0.1876, 0.1876, 0.482], ["F", "4c", 0.2186, 0.2186, 0.8404]]}}, "notes_on_the_results": {"notes": ["Through its 6 F, Ca shares edges with 1 Mg and 1 Hg, and corners with 4 Mg and 4 Hg. Through its 6 F, Mg shares edges with 1 Ca and 1 Hg, and corners with 4 Ca and 4 Hg. Through its 6 F, Hg shares edges with 1 Ca and 1 Mg, and corners with 4 Ca and 4 Mg.", "No moments survive from a start with parallel spins.", "The band gap is indirect, from R to Γ. The least direct gap lies at Γ."]}, "run_times": {"relaxation_and_ground_state": ["The learned potential PET-MAD, first guess at the structure, which DFT may not use (18 atoms): 12 s on 4 vCPUs (AMD EPYC).", "r²SCAN single point, 3 runs (18 atoms): from 11 s (32 k-points) to 28 s (75 k-points, spin-polarised) on 4 vCPUs (Intel Xeon), summing to 62 s.", "r²SCAN relaxation (18 atoms, 75 k-points, 5 steps): 9 s on 16 vCPUs (Intel Xeon).", "r²SCAN single point with band energies (18 atoms, 75 k-points, bands at 43 k-points): 11 s on 16 vCPUs (Intel Xeon).", "r²SCAN single point with band energies, 4 runs (18 atoms, 75 k-points): from 17 s (bands at 7 k-points) to 21 s (bands at 15 k-points) on 4 vCPUs (Intel Xeon), summing to 76 s.", "r²SCAN+SOC single point with band energies, 2 runs (18 atoms, 32 k-points): 17 s (bands at 12 k-points) and 22 s (with a search for the band edges over many further k-points) on 16 vCPUs (Intel Xeon).", "Together these used 26 vCPU-minutes."]}}